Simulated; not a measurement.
{"formula": "Sr2Ni4GeAs3", "space_group": "P-4m2", "property": "relaxed structure and formation energy", "method": {"name": "r²SCAN", "program": "dft", "known_error": "On compounds other than oxides and halides in our tests, it missed measured formation enthalpies by 0.06 eV per atom and volumes by 1.6% on average. Its competing phases and elements may have used any of our builds. Put on one zero, their energies agreed within 0.13 meV per atom in nine of ten, but about one magnetic run in fifty ended in another state."}, "notes": ["A learned potential took the relaxation's first steps, and DFT finished it. No distortion of lower symmetry was looked for, except any that an order of spins or orbitals brings, so the crystal may be unstable against one.", "The hull is built from a list of measured and predicted phases of these elements, in the same method. Most of those were relaxed by a learned potential and then loosely by DFT, which in a few left the potential's cell as it was.", "In our tests the cohesive energies of 22 transition metals missed by 0.4 eV per atom on average, and a compound carries its elements' errors in proportion.", "The states at the Fermi level are averaged over about 0.1 eV.", "A label such as Ni1 counts that element's sites, in the structure's order.", "Our list of phases has no other structure of this formula, so none was compared."], "structure": {"cell": {"a": 4.187, "c": 9.757}, "sites": [["Sr", "2g", 0, 0.5, 0.2478], ["Ni", "1a", 0, 0, 0], ["Ni", "1b", 0.5, 0.5, 0], ["Ni", "2g", 0, 0.5, 0.6209], ["Ge", "1c", 0.5, 0.5, 0.5], ["As", "1d", 0, 0, 0.5], ["As", "2g", 0, 0.5, 0.8741]], "relaxed_in": "r²SCAN", "before_relaxation": {"source": "a calculated one from the Alexandria database", "space_group": "P-4m2", "cell": {"a": 4.219, "c": 9.847}, "sites": [["Sr", "2g", 0, 0.5, 0.2471], ["Ni", "1a", 0, 0, 0], ["Ni", "1b", 0.5, 0.5, 0], ["Ni", "2g", 0, 0.5, 0.6234], ["Ge", "1c", 0.5, 0.5, 0.5], ["As", "1d", 0, 0, 0.5], ["As", "2g", 0, 0.5, 0.8735]]}}, "values": {"formation_energy_eV_per_atom": -0.661, "energy_above_hull_meV_per_atom": 42, "cohesive_energy_eV_per_atom": 4.13, "band_gap_eV": 0.0, "states_at_fermi_level_per_eV_per_atom": 0.58, "unenhanced_sommerfeld_coefficient_mJ_per_K2_per_mol_of_atoms": 1.37, "density_g_per_cm3": 6.87, "volume_Å3_per_atom": 17.1, "magnetic_order": "none", "dimensions_of_bonding": 3, "is_polar": false, "nearest_neighbours_Å": {"Ni–As": 2.4, "Ni–Ge": 2.4, "Sr–As": 3.19}, "neighbours": {"Sr": "6 As (4 at 3.19 and 2 at 3.23 Å), 8 Ni (4 at 3.20 and 4 at 3.23 Å) and 2 Ge at 3.23 Å [SrAs₆ trigonal prism; 1 more As at 3.65 Å]", "Ni1 and Ni2": "4 As at 2.43 Å and 4 Ni at 2.96 Å [NiAs₄ tetrahedron, angles 105 to 119°]", "Ni3": "2 Ge at 2.40 Å and 3 As (2 at 2.40 and 1 at 2.47 Å) [NiAs₃, flat, with angles of 119 and 121°]", "Ge": "4 Ni at 2.40 Å, 4 As at 2.96 Å and 4 Sr at 3.23 Å", "As1": "4 Ni at 2.40 Å, 4 Ge at 2.96 Å and 4 Sr at 3.23 Å", "As2": "5 Ni (4 at 2.43 and 1 at 2.47 Å) and 4 Sr at 3.19 Å"}, "lowest_mixture_of_other_formulas": [{"formula": "SrNi5As3", "space_group": "Cmcm", "share_of_atoms": 0.45, "formation_energy_eV_per_atom": -0.551, "structure_is_from": "the Materials Project"}, {"formula": "Ni5Ge3", "space_group": "C2/c", "share_of_atoms": 0.24, "formation_energy_eV_per_atom": -0.27, "structure_is_from": "the Materials Project"}, {"formula": "SrAs", "space_group": "P-62m", "share_of_atoms": 0.22, "formation_energy_eV_per_atom": -1.291, "structure_is_from": "the Materials Project"}, {"formula": "Sr4GeAs4", "space_group": "P-43n", "share_of_atoms": 0.09, "formation_energy_eV_per_atom": -1.186, "structure_is_from": "the Materials Project"}], "energy_above_that_mixture_meV_per_atom": 42}, "notes_on_the_results": {"notes": ["Through its 6 As, Sr shares faces with 2 Sr, edges with 2 Sr, 9 Ni and 2 Ge, and corners with 8 Sr (Sr–As–Sr 125 to 136°), 10 Ni and 4 Ge. Through their 4 As, Ni1 and Ni2 each share edges with 4 Sr and 4 Ni, and corners with 8 Sr and 8 Ni (Ni–As–Ni 119 to 120°). Through its 3 As, Ni3 shares edges with 5 Sr and 2 Ge, and corners with 2 Sr, 10 Ni (Ni–As–Ni 104 to 121°) and 4 Ge. Through its 4 As, Ge shares edges with 4 Sr, 4 Ni and 4 Ge, and corners with 8 Sr, 8 Ni and 4 Ge (Ge–As–Ge 180°).", "The formation energy is relative to fcc Sr (ferromagnetic in r²SCAN, unlike the real metal; the moments lower that metal by about 8 meV per Sr atom), ferromagnetic fcc Ni, diamond Ge and black As (not its usual form).", "No lower state came from starting with parallel or opposed spins. The first, coarse run had moments, which died in the relaxation."]}, "run_times": {"relaxation_and_ground_state": ["The learned potential PET-OMat, first guess at the structure, which DFT may not use (10 atoms): 12 s on 4 vCPUs (AMD EPYC).", "r²SCAN single point, 10 runs: from 12 s (10 atoms, 196 k-points, light settings) to 76 s (20 atoms, 98 k-points, spin-polarised, light settings) on 4 vCPUs (AMD EPYC), summing to 4.2 min.", "r²SCAN single point, 2 runs (20 atoms, spin-polarised, light settings): 20 s (108 k-points) and 44 s (128 k-points) on 16 vCPUs (AMD EPYC).", "r²SCAN relaxation, 3 runs (10 atoms): from 18 s to 23 s (both of those: 256 k-points, spin-polarised, 6 steps) on 16 vCPUs (AMD EPYC), summing to 60 s.", "r²SCAN single point with band energies (10 atoms, 256 k-points, bands at 144 k-points): 15 s on 16 vCPUs (AMD EPYC).", "Together these used 55 vCPU-minutes."]}}